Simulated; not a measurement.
{"formula": "Ca2B2O5", "space_group": "P2_1/c", "property": "lattice thermal conductivity", "of": {"temperature_K": 300}, "method": {"name": "the phonons' Boltzmann equation with three-phonon, four-phonon and isotope scattering, and wave-like tunnelling between branches, on forces from r²SCAN", "program": "The DFT code, phono3py 4.13 and FourPhonon 1.3, with our own scripts for the force constants", "known_error": "In our test of r²SCAN near 300 K on 44 crystals that are bonded in three dimensions, it lay typically 13% above single crystals' measured values and 50% above polycrystals', and one in ten was off by a factor of 2."}, "notes": ["The conductivity is a mean over directions, for the perfect lattice as it is at 0 K, whether or not that survives to this temperature.", "The force constants were fitted to the forces in 70 randomly displaced supercells, with Born charges found by perturbation theory with r²SCAN.", "The strongest bonds set the cubic forces' share, which says little of a loosely held atom.", "The carriers' medians are weighted by the heat that each mode carries, and that of the free path needn't be the product of the other two. These medians follow whichever modes still carry the heat, so more scattering can raise them.", "Branches are counted from the lowest at each wavevector.", "The phonons' mesh has 135 wavevectors, and a listed mode's share of the heat is that of all its equivalent wavevectors together. The modes nearest Γ also stand for the longer waves that the mesh misses, so their shares, and those of the lowest frequencies, depend on the mesh. The four-phonon rates are sampled at random, so the lifetime and share of a mode that is scattered mostly that way can be far off.", "Tunnelling between branches is in the conductivity, and is left out of the shares of the heat and of the medians.", "An element's sites are numbered in the order in which the structure lists them.", "Wavevectors q are in the reciprocal axes of the conventional cell.", "The remaining notes are on the crystal's structure and ground state.", "The gap in r²SCAN is typically 20 to 30% too narrow, by our tests."], "structure": {"cell": {"a": 3.543, "b": 6.344, "c": 19.254, "beta": 92.43}, "sites": [["Ca", "4e", 0.2136, 0.0535, 0.2893], ["Ca", "4e", 0.2517, 0.1905, 0.562], ["B", "4e", 0.3231, 0.7496, 0.0824], ["B", "4e", 0.3368, 0.5362, 0.3436], ["O", "4e", 0.2123, 0.7369, 0.3521], ["O", "4e", 0.259, 0.6919, 0.0152], ["O", "4e", 0.2659, 0.6117, 0.1349], ["O", "4e", 0.2982, 0.0733, 0.7831], ["O", "4e", 0.4684, 0.5464, 0.5962]], "relaxed_in": "r²SCAN", "starting_structure": "a measured one from the Crystallography Open Database"}, "values": {"conductivity_W_per_m_K": 3.7, "conductivity_by_axis_W_per_m_K": {"a": 4.6, "b": 3.2, "c": 3.5}, "isotopically_pure_conductivity_W_per_m_K": 3.8, "conductivity_in_100_nm_grains_W_per_m_K": 3.0, "conductivity_by_axis_within_one_100_nm_grain_W_per_m_K": {"a": 3.7, "b": 2.7, "c": 2.4}, "frequency_below_which_heat_is_carried_in_100_nm_grains_cm-1": {"50%": 84, "90%": 209}, "percent_of_heat_by_the_lowest_three_branches_in_100_nm_grains": 44, "lattice_thermal_diffusivity_mm2_per_s": 1.7, "isochoric_heat_capacity_MJ_per_m3_K": 2.22, "heat_carriers": {"median_free_path_nm": 19, "median_speed_km_per_s": 3.2, "median_lifetime_ps": 6.0, "percent_of_heat_capacity_that_carries_half_the_heat": 0.93}, "frequency_below_which_heat_is_carried_cm-1": {"50%": 74, "90%": 190}, "percent_of_heat_by_frequency_cm-1": {"0 to 25": 4, "25 to 50": 24, "50 to 75": 22, "75 to 100": 20, "100 to 125": 9, "125 to 150": 5, "150 to 175": 3, "175 to 200": 3, "200 to 225": 3, "225 to 250": 2, "over 250": 5}, "percent_of_heat_by_branch": {"1": 21, "2": 15, "3": 12, "4": 13, "5": 6, "6": 3, "7 to 108": 29}, "modes_that_carry_the_most_heat": [{"branch": 4, "at": "q = (0, 0, 1/3)", "equivalent_wavevectors": 2, "frequency_cm-1": 44, "speed_km_per_s": 7.5, "lifetime_ps": 28, "percent_of_heat": 7.2}, {"branch": 3, "at": "q = (1/9, 0, 0)", "equivalent_wavevectors": 2, "frequency_cm-1": 65, "speed_km_per_s": 5.3, "lifetime_ps": 10, "percent_of_heat": 3.0}, {"branch": 1, "at": "q = (1/9, 0, −1/3)", "equivalent_wavevectors": 2, "frequency_cm-1": 37, "speed_km_per_s": 3.2, "lifetime_ps": 29, "percent_of_heat": 2.5}, {"branch": 2, "at": "q = (1/9, 0, 0)", "equivalent_wavevectors": 2, "frequency_cm-1": 37, "speed_km_per_s": 3.6, "lifetime_ps": 18, "percent_of_heat": 2.3}, {"branch": 2, "at": "q = (0, 0, 1/3)", "equivalent_wavevectors": 2, "frequency_cm-1": 23, "speed_km_per_s": 3.5, "lifetime_ps": 38, "percent_of_heat": 2.1}, {"branch": 1, "at": "q = (1/9, 1/5, −1/3)", "equivalent_wavevectors": 4, "frequency_cm-1": 58, "speed_km_per_s": 3.8, "lifetime_ps": 10, "percent_of_heat": 2.0}, {"branch": 1, "at": "q = (0, 1/5, 1/3)", "equivalent_wavevectors": 4, "frequency_cm-1": 37, "speed_km_per_s": 2.7, "lifetime_ps": 16, "percent_of_heat": 1.9}, {"branch": 5, "at": "q = (1/9, 0, −1/3)", "equivalent_wavevectors": 2, "frequency_cm-1": 75, "speed_km_per_s": 5.7, "lifetime_ps": 6.8, "percent_of_heat": 1.9}], "heat_capacity_weighted_anharmonic_linewidth_percent_of_frequency": 2.1, "cubic_forces_at_classical_thermal_displacements_percent_of_harmonic": 14, "four_phonon_percent_of_heat_carrying_phonons_scattering": 16, "tunnelling_percent_of_conductivity": 15}, "ground_state": {"method": "r²SCAN", "program": "dft", "energy_above_hull_meV_per_atom": 0, "magnetic_order": "none"}, "notes_on_the_results": {"notes": ["The conductivity would be 18% higher without four-phonon scattering, and 1% lower in the relaxation-time approximation.", "Our own correction for the longest sound waves, which phono3py's mesh samples poorly, gives 12% of the conductivity.", "The grains' walls are taken to scatter every phonon. The conductivity in grains includes 0.56 W/(m K) of tunnelling, which was calculated again with the walls' scattering added to the modes' widths. The values by axis within one grain include tunnelling.", "Tunnelling isn't calculated again for the mean values without four-phonon scattering and with one isotope of each element, but is held at 0.55 W/(m K).", "By the fitted force constants, the lowest optical mode at Γ is 57 cm⁻¹, moving the atoms mostly along a, with 46% of its kinetic energy on O (16% on O3 and 14% on O4) and 45% on Ca (38% on Ca1); and the lowest mode of the waves that double the cell, at q = (0, 0, 1/2), is 27 cm⁻¹, with 45% of its kinetic energy on Ca (25% on Ca1 and 20% on Ca2), 44% on O (10% on O4 and 10% on O3) and 11% on B. Under 40 cm⁻¹ the fit can be off by tens of cm⁻¹, and can hide a weak instability. A mode can be low because its atoms are heavy, so these shares needn't show which atom is held most loosely.", "A separate calculation of its harmonic spectrum, by frozen waves, found no imaginary mode at its own wavevectors."]}, "run_times": {"this_property": ["Drawing of randomly displaced supercells: 4 s on 4 vCPUs (AMD EPYC).", "r²SCAN single point, 74 runs: from 10 s (108 atoms, 4 k-points) to 38 s (180 atoms, 4 k-points) on 16 vCPUs (AMD EPYC), summing to 22 min.", "r²SCAN DFPT permittivity and Born charges with their ground state (36 atoms, 24 k-points, further k-points of its own for the field's response): 23 s on 16 vCPUs (AMD EPYC).", "phono3py and FourPhonon, phonon Boltzmann transport with three-phonon scattering and randomly sampled four-phonon processes, after a fit of force constants to given forces (36 atoms, 135 three-phonon q-points): 17 min on 16 vCPUs (Intel Xeon).", "Together these used 10 vCPU-hours."]}}